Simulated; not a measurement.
{"formula": "C14H12N2O2", "space_group": "P2_1/c", "property": "effective masses", "method": {"name": "r²SCAN+rVV10 without spin–orbit coupling or phonons, as the bare bands' conductivity masses, averaged over each edge's carriers at 300 K", "program": "The DFT code and BoltzTraP2 26.3.1"}, "notes": ["A carrier's mass is the harmonic mean over directions.", "The distance to the next band is the least at one k-point, among the states within 0.1 eV of the edge.", "A density-of-states mass gives the effective density of states at 300 K, and can lie under the conductivity mass where a band isn't parabolic.", "Coordinates of k are in the reciprocal axes of the conventional cell.", "The remaining notes are on the crystal's structure and ground state.", "In a crystal of molecules, the gap in r²SCAN+rVV10 was typically 35 to 45% narrower than by G₀W₀ in our tests."], "structure": {"cell": {"a": 4.791, "b": 7.96, "c": 14.719, "beta": 102.68}, "sites": [["C", "4e", 0.008, 0.2133, 0.3199], ["C", "4e", 0.0174, 0.2283, 0.4153], ["C", "4e", 0.1726, 0.6628, 0.5539], ["C", "4e", 0.1891, 0.6946, 0.7441], ["C", "4e", 0.2299, 0.1416, 0.4842], ["C", "4e", 0.3721, 0.5733, 0.6184], ["C", "4e", 0.384, 0.5894, 0.7132], ["H", "4e", 0.1615, 0.1369, 0.2948], ["H", "4e", 0.1607, 0.6504, 0.4798], ["H", "4e", 0.2464, 0.1755, 0.5572], ["H", "4e", 0.2847, 0.6151, 0.8724], ["H", "4e", 0.5226, 0.4901, 0.5957], ["H", "4e", 0.4576, 0.0202, 0.7366], ["O", "4e", 0.1817, 0.7095, 0.8349], ["N", "4e", 0.4007, 0.0303, 0.4624]], "relaxed_in": "r²SCAN+rVV10", "starting_structure": "a measured one from the Crystallography Open Database"}, "values": {"electron_mass_mₑ": 6.1, "electron_masses_by_direction_mₑ": {"normal to the bc plane": 2.5, "along c": 20, "along b": 25}, "electron_density_of_states_mass_mₑ": 7.8, "effective_density_of_conduction_states_at_300_K_per_cm3": 5.5e+20, "conduction_bottom_at": "Γ", "distance_to_the_next_conduction_band_eV": 0.0, "hole_mass_mₑ": 3.0, "hole_masses_by_direction_mₑ": {"at 26° from [101]": 2.5, "along b": 2.5, "at 28° from [10−1]": 5.3}, "hole_density_of_states_mass_mₑ": 2.7, "effective_density_of_valence_states_at_300_K_per_cm3": 1.1e+20, "valence_top_at": "zone-boundary point k = (0.5, 0, 0)", "distance_to_the_next_valence_band_eV": 0.0}, "ground_state": {"method": "r²SCAN+rVV10", "program": "dft", "energy_above_hull_meV_per_atom": 241, "magnetic_order": "none"}, "notes_on_the_results": {"notes": ["The remaining notes are on the crystal's structure and ground state.", "Its volume ends 6% smaller than in the measured structure from which it began. The calculation leaves out thermal and zero-point expansion."], "on_the_method": {"known_error": "We have no test on crystals of molecules or on bands as narrow as its electrons' and holes', whose masses depend strongly on the functional, and whose real carriers often hop as small polarons."}}, "run_times": {"this_property": ["r²SCAN+rVV10 single point with band energies, 5 runs (60 atoms, 20 k-points): from 21 s (bands at 261 k-points) to 52 s (bands at 259 k-points) on 16 vCPUs, summing to 3.0 min.", "BoltzTraP2, band interpolation and Boltzmann transport (60 atoms, 7 bands, 522 irreducible k-points): 6 s on 4 vCPUs (Intel Xeon).", "Together these used 49 vCPU-minutes."]}}